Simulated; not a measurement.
{"material": "amorphous SiO₂/largely crystalline HfO₂ with an oxide layer of 50% Ag and 50% Dy", "family": "dipole layers between amorphous silica and largely crystalline hafnia", "design": {"dopant": "Ag", "codopant": "Dy", "share": 50}, "added_cations_1e14_per_cm2": {"Ag": 3.63, "Dy": 3.63}, "method": "Learned potentials made this structure. NEP89 quenched the two films, and PET-MAD relaxed them, and then, with every mass set to 25 u, melted the middle of the stack at 5000 K, held it at 3200 K for 4.5 ps, cooled it to 1400 K in 9 ps and then to 100 K, and relaxed it. r²SCAN in our DFT code at 500 eV (PAW, Γ point, dipole correction) then relaxed it for up to 12 steps, towards 0.12 eV/Å. Atoms tagged 0 stayed where the potentials put them, and those tagged 2 moved as one body. The undoped stacks' and crystalline oxides' values were calculated beforehand in our DFT code, with the same PAW files. A threshold shift is the vacuum step of a blank, which is the same stack with a layer of HfO₂, less this stack's. The learned potential is poor for open 4f shells, so it melted Y in place of Dy, and only the DFT relaxation tells the two apart. There Dy is trivalent, with its 4f electrons held in the core, so their levels are left out of the gap.", "check_against_measurements": "This method missed its check: for six elements, differences between mean shifts were 0.32 V off, where 0.25 was allowed and predicting no change gives 0.44. That supports a large change's direction, and not its size. The other quantities are unchecked. No measured shift was compared for Ag. Measured with Dy alone, in other stacks: about −0.25 V from a 1 nm cap, of which an unknown share reached the interface (Van Elshocht et al., Journal of Vacuum Science and Technology B 27, 209, 2009).", "limits": "There is no silicon channel, gate metal or fixed charge, and the layer was put at the interface by hand. The potentials have no explicit long-range electrostatics. PET-MAD's energies favour large dipoles more than r²SCAN's do, so it probably exaggerates differences between layers. The slab's free faces can set its gap. The melt's height is fixed by an assumed volume for each oxide, which the added thickness mostly repeats.", "note": "This is one small glass. Its step scatters from glass to glass by 0.6 to 1.2 V, depending on the layer, so only the mean of many is a prediction. A state's shares are as our DFT code divides it among the atoms, and another division would give other shares.", "caution": "Some of these results are doubtful; see the notes after them.", "zero_of_the_shifts": "The blank only adds HfO₂ to HfO₂, which should shift nothing, yet its vacuum step lies 0.26 ± 0.05 V from that of the stack with no layer, for an unknown cause. So the zero of these shifts is unsure by about that much, and those from the blank were mostly more negative than the measured ones.", "threshold_shift_of_all_cells_V": {"mean": -0.834, "standard_error": 0.084, "cells": 120, "mean_from_the_stack_with_no_layer": -0.566}, "r2SCAN": {"vacuum_step_hafnia_less_silica_eV": -0.032, "slab_gap_eV": 2.519, "highest_filled_state_shares": {"Si": 0.01, "O": 0.39, "Hf": 0.01, "Ag": 0.57, "Dy": 0.01}, "lowest_empty_state_shares": {"Si": 0.07, "O": 0.46, "Hf": 0.0, "Ag": 0.47, "Dy": 0.0}, "threshold_shift_V": -1.574, "largest_force_left_eV_per_angstrom": 0.068, "dopants": {"Ag": {"effective_coordination_number": 2.71, "oxygen_bond_angstrom": 2.262, "share_of_its_oxygens_on_Si": 0.83, "share_of_its_oxygens_on_Hf": 0.17}, "Dy": {"effective_coordination_number": 5.19, "oxygen_bond_angstrom": 2.256, "share_of_its_oxygens_on_Si": 0.53, "share_of_its_oxygens_on_Hf": 0.53}}, "Si_O_Si_bridges": 43, "oxygens_on_one_Si": 10, "O_O_bonds": 0}, "structure_from_the_learned_potentials": {"cell_angstrom": [10.5, 10.5, 29.0], "elements": "Si Si O O Si O O Si O Si Si Si O O O O Si Si O O O O Si O O O O O Si O Si O O O O O Si O Si O Si O O O O O O O O O Si O Si Si Si Si O Si O O O O O Si Si O O O O O O Si O Hf O Hf O O O O O O O O O Hf O Hf Hf O O O O O O Hf Hf O Hf Hf O O O O O O Hf Hf O Hf Hf Hf O O Hf O Hf O O Hf O Hf O O Hf Hf O Hf O O O O O O Hf O O O O Hf O Hf O O Ag O O O O Ag O Dy O O Dy Dy Ag Dy O Ag", "tags": "0110000100011010001011010101101001010110101110000001011100011110110101012221211111212112122112121111211222211121222122222222121122211122112211111111111111111111", "positions_angstrom": [[4.136, 7.156, 6.345], [6.985, 8.115, 13.879], [7.655, 3.1, 11.336], [8.192, 3.64, 8.663], [0.783, 10.255, 5.997], [3.46, 0.611, 9.029], [5.888, 6.121, 8.563], [3.762, 6.527, 11.6], [10.328, 5.417, 7.942], [1.398, 2.364, 6.49], [1.23, 7.497, 5.916], [4.751, 9.697, 15.324], [8.308, 8.522, 14.66], [1.045, 3.868, 6.066], [2.491, 2.878, 9.949], [9.166, 0.664, 8.862], [3.33, 0.616, 7.421], [4.938, 7.411, 8.96], [2.563, 7.48, 12.081], [4.761, 0.127, 6.882], [3.679, 2.904, 13.572], [6.468, 6.666, 14.5], [5.347, 4.935, 7.541], [4.776, 3.206, 11.012], [4.253, 4.158, 8.45], [4.641, 4.859, 15.308], [7.31, 9.97, 7.098], [1.021, 6.18, 10.016], [10.156, 6.36, 10.925], [4.71, 5.647, 6.226], [8.693, 3.678, 10.235], [0.608, 2.029, 7.871], [0.932, 1.259, 5.361], [1.101, 0.715, 10.148], [3.703, 7.352, 7.904], [3.501, 1.026, 11.598], [5.804, 9.42, 7.166], [3.316, 5.301, 10.652], [5.537, 5.418, 14.068], [8.168, 1.87, 6.716], [10.481, 1.539, 9.293], [9.794, 10.191, 6.593], [8.284, 2.327, 13.917], [6.965, 8.091, 12.274], [1.021, 8.653, 13.946], [0.265, 6.257, 5.472], [1.03, 7.616, 7.545], [5.348, 8.243, 6.098], [2.071, 10.156, 7.015], [5.714, 8.797, 8.67], [7.937, 3.423, 7.09], [10.015, 2.744, 10.238], [8.584, 0.428, 7.34], [2.625, 1.279, 10.237], [3.738, 3.923, 9.982], [1.384, 7.282, 13.232], [6.418, 3.913, 6.913], [10.377, 4.962, 6.379], [2.784, 7.264, 5.488], [4.584, 7.482, 10.523], [10.494, 6.807, 12.394], [9.112, 5.139, 10.799], [5.888, 1.783, 12.865], [0.256, 6.779, 8.71], [4.396, 2.261, 12.308], [5.799, 9.248, 14.166], [2.973, 2.084, 6.792], [9.593, 7.452, 9.683], [0.846, 8.879, 5.146], [1.919, 6.079, 14.163], [8.918, 4.305, 6.135], [7.199, 2.863, 12.891], [3.58, 0.34, 23.79], [10.2, 7.338, 22.327], [6.066, 2.088, 22.027], [8.57, 5.596, 19.702], [6.064, 5.587, 22.034], [4.698, 7.244, 20.235], [9.952, 5.592, 18.282], [7.395, 3.703, 19.646], [7.059, 8.984, 18.187], [2.028, 5.537, 17.978], [0.815, 9.086, 22.034], [7.413, 0.572, 19.484], [0.812, 5.588, 22.04], [0.689, 7.322, 18.426], [9.71, 2.196, 18.155], [2.287, 2.089, 23.419], [5.765, 0.144, 18.366], [8.829, 3.837, 23.795], [8.789, 2.093, 21.831], [3.866, 0.447, 14.734], [9.922, 0.318, 20.105], [3.542, 2.095, 21.835], [6.877, 3.004, 16.712], [10.2, 3.838, 22.324], [3.295, 2.127, 19.637], [2.181, 7.297, 19.872], [0.714, 3.883, 18.256], [8.64, 2.136, 19.807], [6.065, 9.087, 22.031], [2.137, 0.433, 19.966], [9.939, 3.845, 20.176], [3.541, 9.086, 21.838], [3.578, 3.837, 23.793], [8.787, 5.587, 21.838], [2.286, 5.586, 23.423], [3.151, 9.14, 19.763], [4.004, 8.377, 15.834], [8.533, 9.072, 19.645], [2.286, 9.086, 23.422], [0.665, 0.38, 18.386], [8.829, 0.34, 23.785], [8.827, 7.338, 23.797], [7.535, 9.086, 23.419], [9.89, 7.38, 20.162], [10.203, 0.338, 22.318], [6.387, 3.836, 23.844], [3.537, 5.587, 21.837], [7.537, 2.089, 23.415], [3.577, 7.337, 23.792], [4.953, 0.338, 22.32], [6.39, 0.34, 23.845], [1.137, 3.836, 23.851], [3.309, 5.549, 19.68], [7.535, 5.586, 23.422], [7.148, 5.712, 18.166], [5.97, 4.003, 18.251], [1.14, 0.339, 23.845], [1.137, 7.34, 23.854], [6.387, 7.338, 23.847], [1.791, 9.204, 18.224], [4.669, 0.383, 20.13], [1.852, 2.059, 18.085], [4.949, 3.837, 22.319], [8.789, 9.084, 21.836], [4.731, 2.148, 18.057], [4.718, 3.884, 20.077], [0.815, 2.09, 22.031], [4.95, 7.336, 22.321], [4.576, 8.995, 18.37], [5.948, 7.333, 18.658], [7.407, 7.342, 20.066], [2.162, 3.842, 19.846], [5.177, 9.576, 11.87], [0.349, 3.668, 16.236], [6.469, 4.168, 13.554], [9.795, 8.997, 18.091], [5.665, 0.179, 16.34], [1.869, 0.623, 15.317], [10.478, 0.509, 16.276], [10.144, 8.87, 15.599], [4.654, 5.967, 12.8], [0.912, 7.358, 16.476], [5.061, 2.31, 15.408], [9.134, 2.395, 15.957], [7.764, 8.635, 10.4], [2.943, 6.497, 16.028], [4.634, 5.695, 18.088], [1.87, 3.615, 14.682]]}, "structure_after_r2SCAN": {"cell_angstrom": [10.5, 10.5, 29.0], "elements": "Si Si O O Si O O Si O Si Si Si O O O O Si Si O O O O Si O O O O O Si O Si O O O O O Si O Si O Si O O O O O O O O O Si O Si Si Si Si O Si O O O O O Si Si O O O O O O Si O Hf O Hf O O O O O O O O O Hf O Hf Hf O O O O O O Hf Hf O Hf Hf O O O O O O Hf Hf O Hf Hf Hf O O Hf O Hf O O Hf O Hf O O Hf Hf O Hf O O O O O O Hf O O O O Hf O Hf O O Ag O O O O Ag O Dy O O Dy Dy Ag Dy O Ag", "tags": "0110000100011010001011010101101001010110101110000001011100011110110101012221211111212112122112121111211222211121222122222222121122211122112211111111111111111111", "positions_angstrom": [[4.136, 7.156, 6.345], [7.073, 8.421, 13.535], [7.534, 3.082, 11.145], [8.192, 3.64, 8.663], [0.783, 10.255, 5.997], [3.46, 0.611, 9.029], [5.888, 6.121, 8.563], [3.658, 6.626, 11.542], [10.328, 5.417, 7.942], [1.398, 2.364, 6.49], [1.23, 7.497, 5.916], [4.813, 10.018, 14.911], [8.291, 8.921, 14.415], [1.045, 3.868, 6.066], [2.454, 2.91, 9.894], [9.166, 0.664, 8.862], [3.33, 0.616, 7.421], [4.938, 7.411, 8.96], [2.431, 7.608, 11.842], [4.761, 0.127, 6.882], [3.59, 3.201, 13.423], [6.588, 6.949, 14.12], [5.347, 4.935, 7.541], [4.747, 3.235, 10.947], [4.253, 4.158, 8.45], [4.914, 5.082, 15.232], [7.31, 9.97, 7.098], [0.928, 6.163, 10.048], [10.015, 6.448, 10.874], [4.71, 5.647, 6.226], [8.673, 3.713, 10.211], [0.608, 2.029, 7.871], [0.932, 1.259, 5.361], [1.089, 0.733, 10.138], [3.703, 7.352, 7.904], [3.464, 1.11, 11.586], [5.804, 9.42, 7.166], [3.281, 5.347, 10.623], [5.636, 5.67, 13.891], [8.168, 1.87, 6.716], [10.485, 1.579, 9.299], [9.794, 10.191, 6.593], [8.318, 2.556, 13.644], [7.27, 8.375, 11.924], [0.943, 8.989, 13.569], [0.265, 6.257, 5.472], [1.03, 7.616, 7.545], [5.348, 8.243, 6.098], [2.071, 10.156, 7.015], [5.714, 8.797, 8.67], [7.937, 3.423, 7.09], [10.003, 2.777, 10.239], [8.584, 0.428, 7.34], [2.611, 1.318, 10.216], [3.698, 3.964, 9.961], [1.266, 7.534, 13.022], [6.418, 3.913, 6.913], [10.377, 4.962, 6.379], [2.784, 7.264, 5.488], [4.583, 7.518, 10.511], [10.339, 6.985, 12.316], [9.028, 5.17, 10.807], [5.825, 1.996, 12.88], [0.256, 6.779, 8.71], [4.323, 2.367, 12.283], [5.806, 9.498, 13.712], [2.973, 2.084, 6.792], [9.54, 7.483, 9.591], [0.846, 8.879, 5.146], [1.84, 6.387, 13.994], [8.918, 4.305, 6.135], [7.136, 3.042, 12.724], [3.493, 0.897, 23.362], [10.113, 7.894, 21.898], [5.979, 2.645, 21.598], [8.444, 6.14, 19.266], [5.977, 6.144, 21.605], [4.621, 7.786, 19.805], [9.843, 6.158, 17.878], [7.294, 4.264, 19.145], [6.984, 9.533, 17.782], [1.904, 6.055, 17.646], [0.728, 9.643, 21.606], [7.32, 1.094, 19.118], [0.725, 6.146, 21.611], [0.608, 7.867, 18.067], [9.661, 2.677, 17.807], [2.2, 2.646, 22.99], [5.711, 0.681, 17.964], [8.742, 4.394, 23.367], [8.702, 2.65, 21.402], [3.859, 0.714, 14.335], [9.826, 0.85, 19.706], [3.455, 2.652, 21.406], [6.91, 3.348, 16.407], [10.113, 4.395, 21.895], [3.225, 2.682, 19.207], [2.101, 7.852, 19.478], [0.607, 4.421, 17.932], [8.499, 2.687, 19.395], [5.978, 9.644, 21.603], [2.053, 1.003, 19.575], [9.827, 4.394, 19.751], [3.454, 9.643, 21.409], [3.491, 4.394, 23.364], [8.7, 6.144, 21.41], [2.199, 6.144, 22.995], [3.068, 9.705, 19.353], [4.134, 8.698, 15.51], [8.454, 9.612, 19.232], [2.199, 9.643, 22.993], [0.595, 0.944, 18.028], [8.742, 0.897, 23.357], [8.74, 7.895, 23.368], [7.448, 9.643, 22.991], [9.797, 7.939, 19.756], [10.116, 0.895, 21.89], [6.3, 4.393, 23.416], [3.45, 6.144, 21.408], [7.45, 2.646, 22.987], [3.49, 7.894, 23.363], [4.866, 0.895, 21.892], [6.303, 0.897, 23.416], [1.05, 4.393, 23.422], [3.23, 6.092, 19.282], [7.448, 6.143, 22.993], [7.03, 6.269, 17.688], [5.883, 4.582, 17.706], [1.053, 0.896, 23.416], [1.05, 7.897, 23.426], [6.3, 7.895, 23.419], [1.706, 9.762, 17.842], [4.588, 0.96, 19.705], [1.785, 2.625, 17.69], [4.862, 4.394, 21.891], [8.702, 9.641, 21.408], [4.628, 2.622, 17.541], [4.645, 4.425, 19.558], [0.728, 2.646, 21.603], [4.863, 7.892, 21.892], [4.491, 9.573, 17.969], [5.842, 7.895, 18.209], [7.311, 7.872, 19.617], [2.077, 4.376, 19.495], [5.354, 9.767, 11.415], [0.241, 4.216, 15.918], [6.503, 4.454, 13.224], [9.717, 9.528, 17.674], [5.698, 0.541, 15.908], [1.886, 1.037, 14.923], [10.492, 1.026, 15.898], [10.139, 9.39, 15.262], [4.51, 6.175, 12.814], [0.946, 7.909, 16.124], [4.993, 2.621, 15.229], [9.112, 2.852, 15.641], [8.279, 9.615, 10.557], [2.91, 6.937, 15.785], [4.484, 6.301, 17.634], [1.795, 3.943, 14.468]]}, "notes_on_the_results": {"known_limit": "Where our DFT code holds a lanthanide's 4f shell in the core, it uses pslibrary's PAW files with an added f projector. That projector was set by agreement with VASP, so a repeat in VASP isn't wholly independent. "}, "run_times": ["melt and quench of 2 cells with the learned potential PET-MAD, 64 runs (160 atoms): 2,062 to 4,887 s each on 4 vCPUs (AMD EPYC, Intel Xeon).", "r²SCAN relaxation in our DFT code, 120 runs (160 atoms): 135 to 909 s each on 16 vCPUs (AMD EPYC, Intel Xeon).", "HSE06 single point in our DFT code, 3 runs (160 atoms): 547 to 818 s each on 16 vCPUs (AMD EPYC)."]}